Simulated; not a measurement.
{"formula": "InGaS3", "space_group": "Cmc2_1", "property": "point defect", "of": {"defect": "Tb on In's site"}, "method": {"name": "r²SCAN+rVV10 supercell at one k-point, searched from several starting structures in PBEsol, corrected for its size, and set against HSE06's band edges, with the 4f electrons of Tb held in the core, as many as Tb³⁺ has", "program": "VASP 6.6.1, with our DFT code for the band edges and the permittivity, and pydefect 0.10.1 for the correction", "known_error": "This sort of defect wasn't checked systematically, but donors' levels deeper than 0.1 eV were 0.4 eV from measured ones on average, and anion vacancies' 0.6 eV; any level at which the 4f shell of Tb gains or loses an electron is missing, and so is any charge that needs one, and localised holes were up to 0.8 eV too deep; formation energies were 0.5 eV off for Schottky and Frenkel pairs, nearly all in halides, and a like calculation of neutral oxygen vacancies was 0.8 eV off."}, "notes": ["Charges from +2 to −2 were calculated, in a supercell of 50 atoms whose images lie 9.7 Å apart. There, at one mean-value k-point, away from Γ, VASP relaxed 17 defect structures with PBEsol, and then, with r²SCAN+rVV10, the best at each charge that the defect held. A relaxation stops, often at its first step in the second functional, once it is predicted to gain under 4 meV more in the first or 8 meV in the second, and that gain is counted. One that runs out of steps may have up to 50 meV left. The size correction (after Kumagai and Oba) uses a static permittivity of 6.7 to 12.6 by axis.", "The 4f electrons of Tb are held in the core, so any band edge, level or trapping that they would bring is left out.", "The remaining notes are on the crystal's structure and ground state.", "The gap in r²SCAN+rVV10 is typically 20 to 30% too narrow, by our tests."], "caution": "Some of these results are doubtful; see the notes after them.", "values": {"host_band_gap_eV": 2.77, "stable_charges": [1, 0], "transition_levels": [{"charges": "+1/0", "above_valence_band_eV": 0.15, "below_conduction_band_eV": 2.62, "kind": "hole localised at the defect"}], "formation_energy_with_fermi_level_at_valence_band_top_eV": {"+2": 0.37, "+1": 0.32, "0": 0.47, "-1": 3.67}, "formation_energy_with_fermi_level_in_mid_gap_eV": 0.47, "growth_for_these_energies": {"favours_the_defect": "most", "chemical_potentials_from_elements_at_0_K_eV": {"Tb": -5.97, "In": -1.81}, "in_equilibrium_with": ["solid Ga₂S₃ from the Materials Project", "solid Tb₃InS₆ from the Materials Project"]}, "unpaired_electrons_outside_4f_shells": {"+1": 1, "0": 0}}, "structure": {"cell": {"a": 3.763, "b": 19.235, "c": 6.157}, "sites": [["In", "4a", 0, 0.1667, 0], ["Ga", "4a", 0, 0.3856, 0.0555], ["S", "4a", 0, 0.0646, 0.7064], ["S", "4a", 0, 0.2797, 0.2402], ["S", "4a", 0, 0.3969, 0.6948]], "relaxed_in": "r²SCAN+rVV10", "starting_structure": "a calculated one from the Materials Project"}, "ground_state": {"method": "r²SCAN+rVV10", "program": "our DFT code", "energy_above_hull_meV_per_atom": 0, "magnetic_order": "none"}, "notes_on_the_results": {"notes": ["Aligned by the mean electrostatic potential, HSE06's valence-band top lies 0.38 eV below r²SCAN+rVV10's, and its conduction-band bottom 0.14 eV above r²SCAN+rVV10's, whose gap is 2.26 eV with the supercell's settings. Unless it is said below, a deep level stays put while those edges move, so its depth changes by that edge's shift.", "At the level (+1/0) the hole is localised on a single S (one with 2 Ga and 1 In neighbours). Its energy is taken from the orbital that it empties, in the distorted cell with that orbital filled, since r²SCAN would spread it out, and moves with the valence-band top from r²SCAN to HSE06. No negative state was found to be stable in the gap (though the crossing (0/−1) lies only 0.43 eV inside the conduction band).", "At a charge of 0, it has 6 S at 2.67 to 2.77 Å, where In had 6 S at 2.54 to 2.68 Å. At a charge of +1 the defect has the localised hole. 48% of its orbital is on one S, with 19% in all on two more S nearby. The first S's 2 bonds to Ga, of 2.30 Å, lengthen by 0.05 Å, and its bond to In, of 2.68 Å, lengthens by 0.16 Å.", "At a charge of +2 it or the atoms near it can rearrange, but the best such structure that was found misses being stable by 0.05 eV where it comes nearest: it has 6 S at 2.64 to 2.80 Å, where In had 6 S at 2.54 to 2.68 Å, and lies 0.5 Å off the site, and 2 S atoms have moved 0.9 Å off their sites, and two S have formed a bond of 2.11 Å.", "These further numbers aren't settled. The distortion that traps the hole costs 0.42 eV, so that its light would peak at 2.20 eV.", "With the Fermi level at the valence-band top, the formation energy is 7.05 eV at a charge of −2. By these runs that charge is never stable, and in a larger cell the defect may not keep it.", "At a charge of −1, where it isn't stable, the last carriers may be the band's own, which only so small a cell holds near the defect. An electron that might trap itself beside it wasn't sought. Only the nearest neighbours are listed, so longer bonds may be left out. HSE06 often makes so wide a gap too narrow, by a few tenths of an eV or, in the widest, by over 2 eV, so levels may lie further from one edge or both than is given, and one just inside the true gap may be missed. The edges' error also passes into the formation energies of charged states, and of those with a shallow or localised carrier."]}, "run_times": {"this_property": ["Our DFT code, r²SCAN single point, 2 runs (10 atoms): 9 s (40 k-points) and 22 s (200 k-points) on 4 vCPUs (AMD EPYC).", "Our DFT code, r²SCAN single point with band energies, 3 runs (10 atoms): from 12 s (40 k-points, bands at 14 k-points) to 25 s (40 k-points, bands at 63 k-points) on 4 vCPUs (AMD EPYC), summing to 50 s.", "Our DFT code, HSE06 single point with band energies (10 atoms, 48 k-points, bands at 4 k-points): 66 s on 16 vCPUs (AMD EPYC).", "Our DFT code, r²SCAN DFPT Γ-point phonons, permittivity and Born charges with their ground state (10 atoms, 60 k-points, further k-points of its own for the field's response): 38 s on 16 vCPUs (AMD EPYC).", "pydefect, finite-size charge corrections, 22 runs: 2 to 5 s each on 4 vCPUs (AMD EPYC), summing to 56 s.", "Its runs, timed or not, include those on the perfect crystal, and any on an element, but not those behind its hull of competing phases."]}}